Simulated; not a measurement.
{"material": "amorphous SiO₂/largely crystalline HfO₂ with an oxide layer of 50% Ca and 50% Mg", "family": "dipole layers between amorphous silica and largely crystalline hafnia", "design": {"dopant": "Mg", "codopant": "Ca", "share": 50}, "added_cations_1e14_per_cm2": {"Ca": 3.63, "Mg": 3.63}, "method": "Learned potentials made this structure. NEP89 quenched the two films, and PET-MAD relaxed them, and then, with every mass set to 25 u, melted the middle of the stack at 5000 K, held it at 3200 K for 4.5 ps, cooled it to 1400 K in 9 ps and then to 100 K, and relaxed it. r²SCAN at 500 eV (PAW, Γ point, dipole correction) then relaxed it for up to 12 steps, towards 0.12 eV/Å. Atoms tagged 0 stayed where the potentials put them, and those tagged 2 moved as one body. The undoped stacks' and crystalline oxides' values were calculated beforehand in the DFT code, with the same PAW files. A threshold shift is the vacuum step of a blank, which is the same stack with a layer of HfO₂, less this stack's.", "check_against_measurements": "This method missed its check: for six elements, differences between mean shifts were 0.32 V off, where 0.25 was allowed and predicting no change gives 0.44. That supports a large change's direction, and not its size. The other quantities are unchecked. No measured shift was compared for Ca.", "limits": "There is no silicon channel, gate metal or fixed charge, and the layer was put at the interface by hand. The potentials have no explicit long-range electrostatics. PET-MAD's energies favour large dipoles more than r²SCAN's do, so it probably exaggerates differences between layers. The slab's free faces can set its gap. The melt's height is fixed by an assumed volume for each oxide, which the added thickness mostly repeats.", "note": "This is one small glass. Its step scatters from glass to glass by 0.6 to 1.2 V, depending on the layer, so only the mean of many is a prediction. A state's shares are as the DFT code divides it among the atoms, and another division would give other shares.", "zero_of_the_shifts": "The blank only adds HfO₂ to HfO₂, which should shift nothing, yet its vacuum step lies 0.26 ± 0.05 V from that of the stack with no layer, for an unknown cause. So the zero of these shifts is unsure by about that much, and those from the blank were mostly more negative than the measured ones.", "threshold_shift_of_all_cells_V": {"mean": -0.598, "standard_error": 0.076, "cells": 128, "mean_from_the_stack_with_no_layer": -0.333}, "r2SCAN": {"vacuum_step_hafnia_less_silica_eV": -0.448, "slab_gap_eV": 4.353, "highest_filled_state_shares": {"O": 0.95, "Si": 0.0, "Hf": 0.05, "Ca": 0.0, "Mg": 0.0}, "lowest_empty_state_shares": {"O": 0.64, "Si": 0.13, "Hf": 0.15, "Ca": 0.04, "Mg": 0.04}, "threshold_shift_V": -1.406, "largest_force_left_eV_per_angstrom": 0.111, "dopants": {"Ca": {"effective_coordination_number": 5.09, "oxygen_bond_angstrom": 2.334, "share_of_its_oxygens_on_Si": 0.74, "share_of_its_oxygens_on_Hf": 0.53}, "Mg": {"effective_coordination_number": 4.4, "oxygen_bond_angstrom": 2.03, "share_of_its_oxygens_on_Si": 0.71, "share_of_its_oxygens_on_Hf": 0.53}}, "Si_O_Si_bridges": 37, "oxygens_on_one_Si": 22, "O_O_bonds": 0}, "structure_from_the_learned_potentials": {"cell_angstrom": [10.5, 10.5, 28.0], "elements": "O O O O O O O O O O Si O O Si O Si O Si Si Si O O Si O Si Si O O O O O O O O O Si Si Si Si O O O O Si Si Si Si O O O O O O Si O Si Si Si O Si Si O O O Si O O O O O O O Hf O O Hf O O O Hf Hf O Hf O Hf Hf Hf Hf O Hf O O Hf O O O Hf Hf Hf O O O O O O O O O O O O Hf Hf O Hf Hf O O O Hf O O Hf O O O O O Hf O O O O O O Hf O O Hf O O O O Hf Ca O O Ca Ca O Mg O O O Mg Ca O Mg O Mg", "tags": "0000001010011001100101110011100000010111111100110101001010111010101111111112112222111122112121221122222111122212112212111111212121221221221122221111111111111111", "positions_angstrom": [[5.554, 1.892, 6.027], [6.562, 4.452, 5.518], [10.26, 9.547, 7.464], [0.335, 1.472, 8.583], [4.855, 10.169, 7.391], [3.696, 0.195, 5.05], [3.351, 3.25, 14.072], [0.95, 10.071, 5.137], [1.502, 9.473, 12.096], [6.982, 8.707, 7.492], [5.445, 3.518, 6.321], [10.412, 7.968, 17.06], [5.658, 1.574, 10.243], [2.313, 3.588, 5.954], [0.058, 5.784, 7.73], [3.513, 6.887, 9.317], [0.037, 1.835, 13.676], [0.138, 5.9, 6.115], [1.889, 1.726, 8.186], [3.088, 6.564, 15.982], [4.656, 7.613, 8.296], [2.716, 0.667, 13.86], [0.613, 9.463, 16.912], [8.164, 3.752, 9.18], [2.177, 0.62, 5.51], [10.296, 10.442, 8.792], [5.302, 4.952, 12.512], [5.188, 1.388, 13.569], [8.895, 2.284, 11.158], [8.821, 9.131, 5.433], [3.919, 3.954, 5.863], [5.776, 3.847, 7.911], [0.394, 7.495, 5.765], [2.238, 0.575, 7.119], [6.264, 9.827, 5.251], [6.844, 8.453, 10.943], [7.304, 8.705, 5.878], [4.111, 1.403, 10.443], [0.888, 5.412, 9.031], [3.426, 0.896, 16.714], [8.981, 10.377, 9.666], [6.47, 5.419, 10.071], [2.422, 5.883, 8.621], [3.7, 1.841, 13.32], [7.601, 5.665, 5.961], [6.919, 4.729, 8.715], [8.012, 9.42, 13.551], [5.764, 7.459, 11.668], [7.612, 5.646, 7.583], [0.498, 6.331, 10.324], [9.173, 5.46, 5.514], [9.611, 9.339, 13.256], [2.057, 3.175, 7.502], [10.387, 9.056, 5.921], [1.062, 9.796, 9.659], [5.102, 0.3, 5.907], [5.504, 5.915, 11.262], [5.566, 8.991, 8.257], [9.432, 4.606, 11.58], [2.29, 9.483, 10.686], [9.349, 3.575, 10.255], [7.103, 7.134, 5.424], [4.048, 5.858, 10.488], [1.957, 2.213, 5.088], [0.27, 5.63, 11.828], [1.336, 4.87, 5.604], [6.041, 9.332, 9.784], [8.096, 7.658, 10.479], [3.54, 2.324, 11.74], [0.315, 3.937, 9.55], [3.029, 1.813, 9.308], [7.26, 9.644, 12.065], [6.335, 1.159, 15.167], [6.338, 8.477, 17.618], [1.272, 9.539, 15.394], [1.322, 7.248, 21.417], [7.529, 8.083, 14.36], [8.278, 2.035, 19.255], [8.321, 5.883, 22.893], [10.072, 4.584, 22.522], [4.824, 1.999, 21.42], [4.824, 5.88, 22.889], [10.178, 6.696, 18.675], [1.721, 3.343, 16.475], [5.83, 2.784, 18.033], [0.756, 10.492, 13.674], [6.57, 9.832, 22.519], [6.574, 4.587, 22.52], [6.92, 6.246, 16.473], [6.586, 6.389, 18.486], [6.57, 8.36, 21.127], [5.473, 2.94, 16.054], [1.321, 1.998, 21.421], [1.797, 6.273, 15.106], [1.32, 8.688, 22.942], [8.319, 0.63, 22.897], [9.023, 3.07, 13.242], [5.975, 7.926, 15.728], [10.069, 9.834, 22.52], [3.072, 3.109, 21.136], [10.072, 3.11, 21.134], [8.318, 8.689, 22.939], [4.825, 3.44, 22.946], [0.116, 4.947, 18.106], [3.383, 8.138, 16.521], [5.025, 1.443, 19.338], [1.371, 2.025, 19.163], [4.818, 0.63, 22.892], [10.072, 8.359, 21.13], [3.071, 8.361, 21.13], [10.098, 0.203, 17.012], [8.321, 7.248, 21.415], [3.188, 7.958, 18.577], [3.604, 10.391, 10.808], [4.82, 7.248, 21.415], [3.073, 4.584, 22.522], [6.627, 4.448, 18.475], [1.322, 5.879, 22.89], [6.605, 0.938, 17.283], [6.386, 10.176, 18.843], [8.309, 7.002, 19.257], [10.372, 6.86, 12.716], [9.617, 0.738, 18.885], [4.268, 9.631, 18.879], [8.322, 3.441, 22.947], [7.906, 0.231, 14.444], [10.069, 5.831, 20.934], [5.344, 9.776, 15.221], [8.322, 1.997, 21.422], [4.813, 7.022, 19.276], [1.321, 3.437, 22.95], [3.064, 0.582, 20.936], [3.78, 3.145, 18.128], [3.072, 5.833, 20.936], [10.067, 0.581, 20.937], [3.11, 0.875, 18.638], [4.821, 8.688, 22.943], [6.569, 0.582, 20.936], [1.92, 4.034, 18.193], [1.725, 9.681, 18.126], [1.318, 0.629, 22.894], [6.573, 5.832, 20.932], [6.574, 3.11, 21.133], [3.07, 9.835, 22.52], [9.949, 6.863, 14.838], [2.805, 8.052, 10.159], [8.331, 9.811, 19.097], [9.984, 8.423, 11.084], [6.118, 4.667, 14.737], [7.397, 2.799, 14.226], [3.418, 4.343, 12.194], [2.924, 5.875, 17.49], [1.535, 4.745, 12.258], [1.418, 7.307, 19.346], [3.366, 9.936, 15.475], [1.249, 4.133, 14.504], [4.554, 6.39, 15.242], [3.508, 2.714, 16.066], [9.598, 4.604, 14.276], [7.474, 0.88, 10.468]]}, "structure_after_r2SCAN": {"cell_angstrom": [10.5, 10.5, 28.0], "elements": "O O O O O O O O O O Si O O Si O Si O Si Si Si O O Si O Si Si O O O O O O O O O Si Si Si Si O O O O Si Si Si Si O O O O O O Si O Si Si Si O Si Si O O O Si O O O O O O O Hf O O Hf O O O Hf Hf O Hf O Hf Hf Hf Hf O Hf O O Hf O O O Hf Hf Hf O O O O O O O O O O O O Hf Hf O Hf Hf O O O Hf O O Hf O O O O O Hf O O O O O O Hf O O Hf O O O O Hf Ca O O Ca Ca O Mg O O O Mg Ca O Mg O Mg", "tags": "0000001010011001100101110011100000010111111100110101001010111010101111111112112222111122112121221122222111122212112212111111212121221221221122221111111111111111", "positions_angstrom": [[5.554, 1.892, 6.027], [6.562, 4.452, 5.518], [10.26, 9.547, 7.464], [0.335, 1.472, 8.583], [4.855, 10.169, 7.391], [3.696, 0.195, 5.05], [3.307, 3.391, 14.028], [0.95, 10.071, 5.137], [1.487, 9.55, 12.1], [6.982, 8.707, 7.492], [5.445, 3.518, 6.321], [10.397, 8.201, 17.036], [5.664, 1.609, 10.246], [2.313, 3.588, 5.954], [0.058, 5.784, 7.73], [3.511, 6.926, 9.338], [0.075, 1.992, 13.682], [0.138, 5.9, 6.115], [1.889, 1.726, 8.186], [3.096, 6.791, 15.952], [4.656, 7.613, 8.296], [2.736, 0.789, 13.799], [0.588, 9.694, 16.894], [8.159, 3.765, 9.204], [2.177, 0.62, 5.51], [10.296, 10.442, 8.792], [5.328, 5.029, 12.524], [5.193, 1.585, 13.556], [8.919, 2.338, 11.19], [8.821, 9.131, 5.433], [3.919, 3.954, 5.863], [5.776, 3.847, 7.911], [0.394, 7.495, 5.765], [2.238, 0.575, 7.119], [6.264, 9.827, 5.251], [6.85, 8.51, 10.93], [7.304, 8.705, 5.878], [4.115, 1.454, 10.448], [0.874, 5.461, 9.05], [3.443, 1.143, 16.673], [8.983, 10.409, 9.673], [6.462, 5.46, 10.049], [2.407, 5.93, 8.654], [3.696, 1.99, 13.291], [7.601, 5.665, 5.961], [6.919, 4.729, 8.715], [8.014, 9.6, 13.524], [5.773, 7.516, 11.657], [7.612, 5.646, 7.583], [0.448, 6.41, 10.305], [9.173, 5.46, 5.514], [9.617, 9.494, 13.255], [2.057, 3.175, 7.502], [10.387, 9.056, 5.921], [1.072, 9.8, 9.649], [5.102, 0.3, 5.907], [5.523, 5.968, 11.259], [5.566, 8.991, 8.257], [9.415, 4.686, 11.576], [2.294, 9.528, 10.705], [9.353, 3.624, 10.279], [7.103, 7.134, 5.424], [4.052, 5.896, 10.507], [1.957, 2.213, 5.088], [0.237, 5.734, 11.819], [1.336, 4.87, 5.604], [6.027, 9.36, 9.77], [8.097, 7.703, 10.48], [3.544, 2.434, 11.699], [0.319, 3.982, 9.576], [3.036, 1.82, 9.295], [7.274, 9.733, 12.017], [6.343, 1.381, 15.153], [6.321, 8.72, 17.617], [1.262, 9.762, 15.386], [1.3, 7.533, 21.376], [7.525, 8.292, 14.36], [8.232, 2.318, 19.197], [8.299, 6.167, 22.852], [10.05, 4.868, 22.48], [4.802, 2.284, 21.379], [4.802, 6.164, 22.848], [10.166, 6.919, 18.66], [1.733, 3.58, 16.46], [5.849, 3.032, 18.0], [0.775, 10.65, 13.656], [6.548, 10.117, 22.478], [6.552, 4.871, 22.479], [6.968, 6.514, 16.457], [6.572, 6.653, 18.489], [6.548, 8.644, 21.086], [5.485, 3.186, 16.019], [1.299, 2.282, 21.38], [1.805, 6.482, 15.076], [1.298, 8.973, 22.901], [8.298, 0.915, 22.855], [9.035, 3.195, 13.259], [5.963, 8.146, 15.733], [10.048, 10.118, 22.479], [3.05, 3.394, 21.094], [10.05, 3.394, 21.092], [8.296, 8.974, 22.898], [4.803, 3.724, 22.905], [0.131, 5.188, 18.078], [3.399, 8.37, 16.475], [5.02, 1.699, 19.295], [1.354, 2.288, 19.12], [4.796, 0.915, 22.851], [10.05, 8.644, 21.089], [3.05, 8.645, 21.089], [10.069, 0.43, 16.992], [8.299, 7.532, 21.373], [3.17, 8.203, 18.542], [3.596, 10.453, 10.84], [4.799, 7.532, 21.374], [3.051, 4.868, 22.481], [6.6, 4.718, 18.421], [1.3, 6.163, 22.849], [6.616, 1.174, 17.251], [6.367, 10.431, 18.827], [8.298, 7.263, 19.227], [10.33, 6.967, 12.702], [9.59, 1.027, 18.849], [4.246, 9.889, 18.842], [8.3, 3.725, 22.905], [7.887, 0.469, 14.32], [10.047, 6.115, 20.893], [5.368, 10.003, 15.214], [8.3, 2.282, 21.38], [4.794, 7.288, 19.248], [1.299, 3.722, 22.908], [3.042, 0.866, 20.894], [3.787, 3.395, 18.097], [3.05, 6.117, 20.894], [10.045, 0.866, 20.895], [3.102, 1.124, 18.597], [4.799, 8.972, 22.902], [6.547, 0.866, 20.894], [1.929, 4.268, 18.174], [1.722, 9.925, 18.079], [1.296, 0.914, 22.853], [6.551, 6.116, 20.891], [6.552, 3.395, 21.091], [3.048, 10.12, 22.479], [9.919, 7.04, 14.832], [2.838, 8.099, 10.195], [8.317, 10.097, 19.088], [9.963, 8.528, 11.103], [6.212, 4.912, 14.751], [7.401, 3.01, 14.236], [3.417, 4.466, 12.172], [2.928, 6.128, 17.466], [1.524, 4.878, 12.234], [1.395, 7.571, 19.309], [3.386, 10.159, 15.459], [1.244, 4.324, 14.49], [4.565, 6.595, 15.225], [3.523, 2.969, 16.042], [9.592, 4.757, 14.255], [7.49, 0.938, 10.509]]}, "run_times": ["melt and quench of 2 cells with the learned potential PET-MAD, 64 runs (160 atoms): 2,110 to 10,808 s each on 4 vCPUs (AMD EPYC, Intel Xeon).", "r²SCAN relaxation, 128 runs (160 atoms): 82 to 822 s each on 16 vCPUs (AMD EPYC, Intel Xeon).", "HSE06 single point, 4 runs (160 atoms): 378 to 899 s each on 16 vCPUs (AMD EPYC, Intel Xeon)."]}